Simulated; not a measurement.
{"formula": "MgAu7Ga2Bi2", "space_group": "C2/m", "property": "Mössbauer parameters", "of": {"nucleus": "197Au"}, "method": {"name": "r²SCAN", "program": "dft", "known_error": "Those of linear gold(I) were 11 to 38% too small, and those of square-planar gold(III) up to 1.9 mm/s off, most of all where the measured one is near zero."}, "notes": ["Spin–orbit coupling is left out, which can move the gradients at and beside Au and Bi. In our tests it moved some heavy elements' by next to nothing, and Bi's in Bi₂Se₃ by over half.", "The line was fitted to shifts from −1.47 to +2.45 mm/s, so one outside that range may be further off."], "caution": "Some of these results are doubtful; see the notes after them.", "values": {"sites": {"Au1": {"isomer_shift_mm_per_s": null, "quadrupole_splitting_mm_per_s": -0.52, "Vzz_1e21_V_per_m2": -4.83, "asymmetry": 0.28, "Vzz_axis": "along c"}, "Au2": {"isomer_shift_mm_per_s": null, "quadrupole_splitting_mm_per_s": -1.74, "Vzz_1e21_V_per_m2": -15.6, "asymmetry": 0.57, "Vzz_axis": "towards a neighbouring Ga"}, "Au3": {"isomer_shift_mm_per_s": null, "quadrupole_splitting_mm_per_s": -0.7, "Vzz_1e21_V_per_m2": -6.64, "asymmetry": 0.07, "Vzz_axis": "at 36° to its shortest bond (to Ga)"}}}, "structure": {"cell": {"a": 5.916, "b": 5.872, "c": 14.544, "beta": 95.13}, "sites": [["Mg", "2a", 0, 0, 0], ["Au", "2b", 0, 0.5, 0], ["Au", "4i", 0.365, 0, 0.5795], ["Au", "8j", 0.2187, 0.2504, 0.8598], ["Ga", "4i", 0.4439, 0, 0.7509], ["Bi", "4i", 0.1234, 0, 0.3974]], "relaxed_in": "r²SCAN", "starting_structure": "a calculated one from the Alexandria database"}, "ground_state": {"method": "r²SCAN", "program": "dft", "energy_above_hull_meV_per_atom": 74, "magnetic_order": "none"}, "notes_on_the_results": {"notes": ["The parameters are for atoms at rest. Velocities are for the γ ray of 77.3 keV. The splitting has the sign of eQVzz, for the ground level's tabulated quadrupole moment Q of +547 mb (Stone, IAEA, INDC(NDS)-0833, 2021). A site's number counts its element's sites in the structure's order.", "At Au1 the isomer shift comes out as +1.50 mm/s.", "At Au1, a coarser mesh of k-points changes the quadrupole splitting by 0.06 mm/s.", "At Au2 the isomer shift comes out as +3.58 mm/s.", "At Au3 the isomer shift comes out as +2.37 mm/s.", "By Löwdin's projections in the DFT code, Au1's d orbitals hold 9.77 electrons, and dxy + dx²−y² − (dxz + dyz)/2 − dz² is +0.02, with z along the axis of Vzz; Au2's d orbitals hold 9.62 electrons, and dxy + dx²−y² − (dxz + dyz)/2 − dz² is +0.06, with z along the axis of Vzz; Au3's d orbitals hold 9.71 electrons, and dxy + dx²−y² − (dxz + dyz)/2 − dz² is +0.06, with z along the axis of Vzz. These counts move charge from anions to cations, so they compare only between sites with like neighbours, and to about 0.03 electron. A positive imbalance makes Vzz more positive, but uneven p orbitals, which aren't counted, often outweigh it.", "The isomer shift is against a source in Pt, from the density at the nucleus by a straight line that is fitted to the measured shifts of 12 sites. It misses those by nearly a fifth of their range, so the shift isn't given as a value."]}, "run_times": {"this_property": ["r²SCAN single point with electric field gradients (12 atoms, 768 k-points): 74 s on 16 vCPUs (Intel Xeon).", "r²SCAN single point with electric field gradients on a coarser k-mesh as a check (12 atoms, 392 k-points): 38 s on 4 vCPUs (AMD EPYC).", "r²SCAN single point (12 atoms, 392 k-points): 34 s on 16 vCPUs (Intel Xeon).", "Together these used 31 vCPU-minutes."]}}